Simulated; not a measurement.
{"formula": "Ca5Pd4Pt", "space_group": "P4/mmm", "property": "plasma frequency and Fermi velocity", "method": {"name": "r²SCAN", "program": "The DFT code and BoltzTraP2 26.3.1", "known_error": "In our tests on 28 metals, its plasma frequencies missed the measured ones by 13% in the median and were mostly too high, most of all in the magnets Fe and FeSn, at 1.7 and 2.6 times the measured."}, "notes": ["BoltzTraP2 interpolated the bands from 264 irreducible k-points. The sums over the Fermi surface are at 300 K, without spin–orbit coupling. The plasma frequency is Drude's, unscreened. All electrons are taken to have one mean free path λ, which isn't calculated. Correlations that make electrons heavier are left out."], "values": {"plasma_frequency_eV": 3.99, "rms_fermi_velocity_1e5_m_per_s": 6.96, "resistivity_times_mean_free_path_1e-16_ohm_m2": 22.9, "lowest_plasma_frequency_eV": 3.66, "highest_plasma_frequency_eV": 4.59, "resistivity_times_mean_free_path_along_best_axis_1e-16_ohm_m2": 20.2, "resistivity_times_mean_free_path_along_worst_axis_1e-16_ohm_m2": 24.5}, "structure": {"cell": {"a": 3.499, "c": 17.449}, "sites": [["Ca", "1a", 0, 0, 0], ["Ca", "2g", 0, 0, 0.2011], ["Ca", "2g", 0, 0, 0.4031], ["Pd", "2h", 0.5, 0.5, 0.1005], ["Pd", "2h", 0.5, 0.5, 0.3011], ["Pt", "1d", 0.5, 0.5, 0.5]], "relaxed_in": "r²SCAN", "starting_structure": "a calculated one from the Alexandria database"}, "ground_state": {"method": "r²SCAN", "program": "dft", "energy_above_hull_meV_per_atom": 19, "magnetic_order": "none"}, "notes_on_the_results": {"notes": ["The plasma frequency is 3.66 eV in the ab plane and 4.59 along c, with a root mean square of 3.99. On their own k-mesh, these sums have 0.27 states per eV and atom at the Fermi level.", "The resistivity times λ is 24.5 × 10⁻¹⁶ Ω m² in the ab plane and 20.2 along c, with a harmonic mean of 22.9."]}, "run_times": {"this_property": ["r²SCAN single point with band energies (10 atoms, 256 k-points, bands at 56 k-points): 36 s on 4 vCPUs (AMD EPYC).", "r²SCAN single point with band energies, 4 runs (10 atoms, 256 k-points): from 7 s (bands at 112 k-points) to 19 s (bands at 320 k-points) on 16 vCPUs (AMD EPYC), summing to 56 s.", "BoltzTraP2, band interpolation and Boltzmann transport, 3 runs (10 atoms): from 15 s (8 bands, 56 irreducible k-points) to 19 s (9 bands, 112 irreducible k-points) on 4 vCPUs (Intel Xeon), summing to 49 s.", "Together these used 21 vCPU-minutes."]}}